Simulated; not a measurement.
{"property": "hyperfine couplings of a paramagnetic defect, as ESR and ENDOR would see them", "host": "Hf₀.₅Zr₀.₅O₂ in hafnia's polar orthorhombic form, with Hf and Zr in alternate (001) planes", "formula": "HfZrO4", "defect": "F on a site of O next to Sc on a site of Hf", "symbol": "F_O–Sc_Hf", "charge": 1, "spin_S": "1/2", "lies_on": "site 2 of O's 4 kinds (2 Hf and 1 Zr at a mean 2.11 Å in the crystal)", "method": "Every coupling is calculated by DFT, and not measured, in the plane-wave PAW program VASP 6.6.1 (a patched build), with the tensors as in Szász, Hornos, Marsman and Gali (Phys. Rev. B 88, 075202). Each is under its method's name: the screened hybrid HSE06; DD-PBE0, an unscreened hybrid with a share of 1/ε∞ = 0.205 of exact exchange (with ε∞ from r²SCAN in our DFT code); the meta-GGA r²SCAN; or the GGA PBEsol. With less exact exchange a trapped carrier tends to spread further. The cell has 144 sites, on r²SCAN's lattice from our DFT code, with the Γ point alone, a cutoff of 400 eV and the PAW files F, Hf_sv, O, Sc_sv and Zr_sv_GW. The starting structure and the spin came from an earlier search over sites, shapes and spins, in r²SCAN and HSE06 in our DFT code. HSE06 relaxed it at that spin, aiming at forces under 0.05 eV/Å. Each method was then made self-consistent at that one structure and spin, from HSE06's orbitals. The contact term includes VASP's perturbative term for the core's polarisation at F, O and Sc, which VASP finds with a GGA's potential in every method. It leaves out the frozen core's polarisation at Hf and Zr. No quadrupole coupling is given for Hf, as the field gradient there depends too much on the PAW file or on spin–orbit coupling. The calculation is scalar-relativistic, with no spin–orbit coupling, and so has no g shift and no orbital term. It has no vibrations either. Nuclear spins, moments and abundances are from EasySpin's table, after Stone (IAEA INDC(NDS)-0658 and 0650).", "lab_check": "For nuclei other than transition-metal guests' own, the method passed its check against 73 measured couplings of 45 centres: HSE06's median error in a coupling's size was 7%, with 65 within 30%. DD-PBE0's was 7%, r²SCAN's 10% and PBEsol's 19%. HSE06's median error in 16 measured quadrupole couplings' sizes was 8%, and 58 of 71 centres had the point group of their source's model. Signs weren't checked, and many of the measured values were read from abstracts or from others' tables. Another 8 measured centres have no finished calculation.", "known_error": "In tests in HSE06 on a few centres, the largest coupling of the atom with the most spin changed by up to 7% in a cell twice as large (5 centres, in SiC, AlN, Si₃N₄ and HfO₂), by up to 3% with a higher cutoff and finer grids (9 centres), and by under 1% when relaxed further (10). In the first two of those tests, weaker couplings changed by up to 11% and 6%. All of those were at the Γ point. For five more centres in smaller cells of InGaZnO₄, In₂O₃ and ZnO, three of them at a mean-value point, the higher cutoff and finer grids changed none by over 4%. In narrower gaps the spin reaches further, and the errors are larger: for Se⁺ in Si, in PBEsol, 512 sites on a mesh changed the nearest Si's coupling by about 20%, and a weaker one by over a factor of two. Each PAW file was tested on a few small radicals or free ions, against all-electron X2C in PySCF in the same functional, with the coupling's operator by our own code. Each isotope below has VASP's error in a for the worst test with s-like spin, and for the worst with pure p or d spin, whose a comes from polarisation alone, where there was such a test. Those errors are percentages of the all-electron HSE06 value, and a positive one lies on the side away from zero. With p or d spin, much of r²SCAN's and PBEsol's difference from HSE06 in a is this error in the core's treatment, so b and the atoms' spins compare the functionals more fairly. The field gradients weren't tested in that way. Quadrupole couplings of B, Zn, Ga, Ge and In may be somewhat off. Searching 61 defects again, with three times the random moves, found a lower state at 7 of their 183 stable charges (4%).", "definitions": "Couplings are for H = S·A·I, with the state's whole spin S, and include the sign of the isotope's magnetic moment. The isotropic part a is the contact term. The axial part b is half of the dipolar principal value of largest size, so an axial tensor has a + 2b along its axis and a − b across it. At g = 2, 28.0 MHz splits a line by 1 mT. Vzz is the electric field gradient's principal value of largest size, and η is |Vxx − Vyy|/|Vzz|. In the methods other than HSE06, b and Vzz are from the principal values whose axes lie nearest to HSE06's. An atom's spin is the net spin, in electrons, of all the space that is nearer to it than to any other atom, so a vacancy's is shared among its neighbours. The parts by angular momentum are those within its PAW sphere, which misses much of a diffuse orbital and can take in some of a neighbour's. Places are in Å from the defect's middle. They and the axes are in the Cartesian frame of the primitive cell below. A small v is a vacancy.", "notes": ["The search met a lower state, at this charge or another, in which the host had rearranged further or another defect had formed. That state wasn't taken as a start.", "A small a of Zr is rough, and wasn't used in finding the point group. The couplings were calculated with VASP's fine grid doubled. "], "structure_in_HSE06": {"in_words": "One F lies on a 3-fold site of O, with 1 Sc at 2.15 Å, 1 Hf at 2.26 Å, 1 Zr at 2.27 Å and 7 O at 2.48 to 2.84 Å. One Sc lies on a 7-fold site of Hf, with 6 O at 2.07 to 2.25 Å and 1 F at 2.15 Å. Those two atoms are 2.15 Å apart.", "atoms_as_element_x_y_z_spin": ["F -0.47 0.90 -0.34 0.00", "Sc 0.47 -0.90 0.34 -0.01", "O 1.51 -2.18 -0.91 0.00", "O -0.94 -1.74 1.66 0.02", "O 2.10 0.28 -0.38 0.02", "O 1.68 -2.10 1.65 0.00", "O -1.18 -1.75 -0.91 0.00", "O 0.97 0.32 2.16 0.81", "Hf -2.31 1.99 0.41 0.00", "Zr 0.12 1.99 -2.24 0.00", "O -1.19 3.22 -0.88 0.00", "O -3.08 0.28 -0.35 0.00", "O -1.63 0.95 2.15 0.04", "O -1.67 0.96 -2.87 0.00", "O 1.43 2.94 -0.89 0.00"]}, "spin_on_all_atoms_by_element": {"HSE06": {"F": 0.0, "Hf": -0.01, "O": 1.04, "Sc": -0.01, "Zr": -0.03}, "DD-PBE0": {"F": 0.0, "Hf": -0.01, "O": 1.04, "Sc": -0.01, "Zr": -0.03}, "r²SCAN": {"F": 0.0, "Hf": -0.01, "O": 1.05, "Sc": -0.01, "Zr": -0.03}, "PBEsol": {"F": 0.0, "Hf": -0.01, "O": 1.04, "Sc": -0.01, "Zr": -0.03}}, "isotopes": {"⁴⁵Sc": {"I": "7/2", "γ/2π_MHz/T": 10.359, "Q_barn": -0.22, "natural_abundance_percent": 100.0, "tests_on_radicals": {"with pure d spin": {"all_electron_a_in_HSE06_MHz": -230, "VASP's_error_percent": {"HSE06": 3, "r²SCAN": -24, "PBEsol": 4}}, "with s-like spin": {"all_electron_a_in_HSE06_MHz": 1569, "VASP's_error_percent": {"HSE06": -4, "r²SCAN": 1, "PBEsol": -4}}, "VASP's_error_in_b_in_HSE06_percent": 13}}, "¹⁹F": {"I": "1/2", "γ/2π_MHz/T": 40.078, "natural_abundance_percent": 100.0, "tests_on_radicals": {"with s-like spin": {"all_electron_a_in_HSE06_MHz": 999, "VASP's_error_percent": {"HSE06": -1, "r²SCAN": 7, "PBEsol": 0}}, "with pure p spin": {"all_electron_a_in_HSE06_MHz": 153, "VASP's_error_percent": {"HSE06": 32, "r²SCAN": 205, "PBEsol": 59}}, "VASP's_error_in_b_in_HSE06_percent": 1}}, "¹⁷O": {"I": "5/2", "γ/2π_MHz/T": -5.774, "Q_barn": -0.0256, "natural_abundance_percent": 0.038, "tests_on_radicals": {"with s-like spin": {"all_electron_a_in_HSE06_MHz": -275, "VASP's_error_percent": {"HSE06": 3, "r²SCAN": 15, "PBEsol": 6}}, "with pure p spin": {"all_electron_a_in_HSE06_MHz": -58.8, "VASP's_error_percent": {"HSE06": 5, "r²SCAN": 69, "PBEsol": 19}}, "VASP's_error_in_b_in_HSE06_percent": 2}}, "⁹¹Zr": {"I": "5/2", "γ/2π_MHz/T": -3.975, "Q_barn": -0.176, "natural_abundance_percent": 11.22, "tests_on_radicals": {"with pure d spin": {"all_electron_a_in_HSE06_MHz": 241, "VASP's_error_percent": {"HSE06": 16, "r²SCAN": 58}}, "with s-like spin": {"all_electron_a_in_HSE06_MHz": -255, "VASP's_error_percent": {"HSE06": -12, "r²SCAN": -9, "PBEsol": -10}}, "VASP's_error_in_b_in_HSE06_percent": 0}}, "¹⁷⁷Hf": {"I": "7/2", "γ/2π_MHz/T": 1.728, "Q_barn": 3.37, "natural_abundance_percent": 18.6, "tests_on_radicals": {"with pure d spin": "none", "with s-like spin": {"all_electron_a_in_HSE06_MHz": 511, "VASP's_error_percent": {"HSE06": 10, "r²SCAN": 10, "PBEsol": 12}}, "VASP's_error_in_b_in_HSE06_percent": -7}}}, "about_the_shells": "No symmetry was imposed on the runs. The approximate point group has those of the crystal's operations that keep the nearby atoms within 0.07 Å (0.2 Å in a flexible network, if its bonds match), and the main spins and their couplings within 15%, in HSE06 or on a mesh if one was run. Spins and tensors are averaged over it, since the supercell and its k-point often have less symmetry than the defect. Where they split like nuclei by more than that, the group found is too low. A shell is the nuclei of one element that lie about as far from the defect's middle and whose principal values match within about 5% of the largest, by symmetry or by chance. Its values are their mean, and its place, neighbours and axis are those of one of them. Only the defect's own atoms, those with the most spin and the most strongly coupled are given, and none that lies nearly as close to the defect's image in the next cell. The values are for one frozen structure, whose spin can be gathered on fewer atoms than ESR finds. A real centre that hops or tunnels between like distortions shows their average, and one on another of the host's sites may differ.", "approximate_point_group": "C1", "shells": [{"nucleus": "⁴⁵Sc", "count": 1, "role": "the defect's own", "place_Å": "0.47 -0.90 0.34", "from_the_nearest_atom_with_the_most_spin_Å": 2.25, "neighbours": "6 O at 2.07 to 2.25 Å and 1 F at 2.15 Å", "spin_on_each_atom": {"HSE06": -0.008, "DD-PBE0": -0.008, "r²SCAN": -0.009, "PBEsol": -0.007}, "spin_in_its_sphere_in_HSE06": {"s": -0.001, "p": -0.001, "d": -0.008}, "isotropic_a_MHz": {"HSE06": -9.28, "DD-PBE0": -8.78, "r²SCAN": -10.3, "PBEsol": -6.23}, "core's_part_of_a_in_HSE06_MHz": 1.1, "axial_b_MHz": {"HSE06": 0.87, "DD-PBE0": 0.91, "r²SCAN": 0.82, "PBEsol": 0.92}, "principal_values_in_HSE06_MHz": [-10.5, -9.81, -7.53], "axis_of_b_in_HSE06": "0.32 0.57 0.76", "quadrupole_coupling_eQVzz/h_MHz": {"HSE06": 17.2, "DD-PBE0": 17.1, "r²SCAN": 16.6, "PBEsol": 15.3}, "η_in_HSE06": 0.24}, {"nucleus": "¹⁹F", "count": 1, "role": "the defect's own", "place_Å": "-0.47 0.90 -0.34", "from_the_nearest_atom_with_the_most_spin_Å": 2.95, "neighbours": "1 Sc at 2.15 Å, 1 Hf at 2.26 Å and 1 Zr at 2.27 Å", "spin_on_each_atom": {"HSE06": -0.001, "DD-PBE0": -0.001, "r²SCAN": -0.001, "PBEsol": 0.0}, "isotropic_a_MHz": {"HSE06": -2.57, "DD-PBE0": -2.39, "r²SCAN": -2.61, "PBEsol": -0.99}, "core's_part_of_a_in_HSE06_MHz": 0.22, "axial_b_MHz": {"HSE06": 1.93, "DD-PBE0": 1.86, "r²SCAN": 1.45, "PBEsol": 1.48}, "principal_values_in_HSE06_MHz": [-4.96, -4.04, 1.3], "axis_of_b_in_HSE06": "0.41 -0.26 0.87"}, {"nucleus": "¹⁷O", "count": 1, "role": "the one with the most spin in HSE06", "place_Å": "0.97 0.32 2.16", "neighbours": "2 Zr at 2.16 to 2.27 Å and 1 Sc at 2.25 Å", "spin_on_each_atom": {"HSE06": 0.811, "DD-PBE0": 0.784, "r²SCAN": 0.709, "PBEsol": 0.536}, "spin_in_its_sphere_in_HSE06": {"s": 0.012, "p": 0.657}, "isotropic_a_MHz": {"HSE06": -46.7, "DD-PBE0": -42.5, "r²SCAN": -86.3, "PBEsol": -21.3}, "core's_part_of_a_in_HSE06_MHz": 104, "axial_b_MHz": {"HSE06": -122, "DD-PBE0": -118, "r²SCAN": -108, "PBEsol": -79.3}, "principal_values_in_HSE06_MHz": [-290, 75.4, 74.2], "axis_of_b_in_HSE06": "0.77 0.54 -0.33", "quadrupole_coupling_eQVzz/h_MHz": {"HSE06": -13.8, "DD-PBE0": -13.3, "r²SCAN": -11.8, "PBEsol": -8.01}, "η_in_HSE06": 0.05}, {"nucleus": "¹⁷O", "count": 1, "place_Å": "3.46 0.92 2.16", "from_the_nearest_atom_with_the_most_spin_Å": 2.56, "neighbours": "2 Zr at 2.03 to 2.27 Å and 1 Hf at 2.12 Å", "spin_on_each_atom": {"HSE06": 0.096, "DD-PBE0": 0.107, "r²SCAN": 0.125, "PBEsol": 0.141}, "spin_in_its_sphere_in_HSE06": {"s": 0.003, "p": 0.087}, "isotropic_a_MHz": {"HSE06": -14.9, "DD-PBE0": -14.0, "r²SCAN": -20.3, "PBEsol": -9.34}, "core's_part_of_a_in_HSE06_MHz": 14.1, "axial_b_MHz": {"HSE06": -16.7, "DD-PBE0": -18.2, "r²SCAN": -20.8, "PBEsol": -22.0}, "principal_values_in_HSE06_MHz": [-48.2, 1.95, 1.57], "axis_of_b_in_HSE06": "1.00 -0.04 -0.04", "quadrupole_coupling_eQVzz/h_MHz": {"HSE06": 2.09, "DD-PBE0": 2.09, "r²SCAN": 2.03, "PBEsol": 1.9}, "η_in_HSE06": 0.83}, {"nucleus": "¹⁷O", "count": 1, "place_Å": "-1.63 0.95 2.15", "from_the_nearest_atom_with_the_most_spin_Å": 2.68, "neighbours": "2 Zr at 2.06 to 2.15 Å and 1 Hf at 2.13 Å", "spin_on_each_atom": {"HSE06": 0.036, "DD-PBE0": 0.041, "r²SCAN": 0.054, "PBEsol": 0.068}, "spin_in_its_sphere_in_HSE06": {"s": 0.001, "p": 0.033}, "isotropic_a_MHz": {"HSE06": -5.49, "DD-PBE0": -5.26, "r²SCAN": -8.2, "PBEsol": -3.73}, "core's_part_of_a_in_HSE06_MHz": 5.33, "axial_b_MHz": {"HSE06": -6.56, "DD-PBE0": -7.26, "r²SCAN": -9.22, "PBEsol": -10.8}, "principal_values_in_HSE06_MHz": [-18.6, 1.18, 0.97], "axis_of_b_in_HSE06": "0.90 -0.44 -0.07", "quadrupole_coupling_eQVzz/h_MHz": {"HSE06": 0.93, "DD-PBE0": 0.87, "r²SCAN": 0.81, "PBEsol": 0.83}, "η_in_HSE06": 0.84}, {"nucleus": "⁹¹Zr", "count": 1, "place_Å": "0.01 2.08 2.96", "from_the_nearest_atom_with_the_most_spin_Å": 2.16, "neighbours": "7 O at 2.09 to 2.24 Å", "spin_on_each_atom": {"HSE06": -0.013, "DD-PBE0": -0.013, "r²SCAN": -0.014, "PBEsol": -0.011}, "spin_in_its_sphere_in_HSE06": {"s": -0.003, "p": -0.001, "d": -0.01}, "isotropic_a_MHz": {"HSE06": 12.6, "DD-PBE0": 11.9, "r²SCAN": 11.2, "PBEsol": 8.24}, "axial_b_MHz": {"HSE06": 0.54, "DD-PBE0": 0.5, "r²SCAN": 0.51, "PBEsol": 0.37}, "principal_values_in_HSE06_MHz": [13.7, 12.3, 11.8], "axis_of_b_in_HSE06": "-0.66 0.67 0.34", "quadrupole_coupling_eQVzz/h_MHz": {"HSE06": 14.6, "DD-PBE0": 14.2, "r²SCAN": 13.1, "PBEsol": 11.2}, "η_in_HSE06": 0.24}, {"nucleus": "¹⁷O", "count": 1, "place_Å": "2.10 0.28 -0.38", "from_the_nearest_atom_with_the_most_spin_Å": 2.78, "neighbours": "1 Hf at 2.02 Å, 1 Zr at 2.13 Å and 1 Sc at 2.14 Å", "spin_on_each_atom": {"HSE06": 0.021, "DD-PBE0": 0.023, "r²SCAN": 0.027, "PBEsol": 0.032}, "spin_in_its_sphere_in_HSE06": {"s": 0.001, "p": 0.02}, "isotropic_a_MHz": {"HSE06": -4.32, "DD-PBE0": -4.1, "r²SCAN": -5.3, "PBEsol": -3.38}, "core's_part_of_a_in_HSE06_MHz": 3.17, "axial_b_MHz": {"HSE06": -4.04, "DD-PBE0": -4.28, "r²SCAN": -4.85, "PBEsol": -5.17}, "principal_values_in_HSE06_MHz": [-12.4, -0.32, -0.24], "axis_of_b_in_HSE06": "-0.38 -0.08 0.92", "quadrupole_coupling_eQVzz/h_MHz": {"HSE06": 1.77, "DD-PBE0": 1.73, "r²SCAN": 1.64, "PBEsol": 1.49}, "η_in_HSE06": 0.76}, {"nucleus": "¹⁷⁷Hf", "count": 1, "place_Å": "3.02 1.93 0.35", "from_the_nearest_atom_with_the_most_spin_Å": 3.18, "neighbours": "7 O at 2.02 to 2.26 Å", "spin_on_each_atom": {"HSE06": -0.004, "DD-PBE0": -0.004, "r²SCAN": -0.004, "PBEsol": -0.003}, "spin_in_its_sphere_in_HSE06": {"d": -0.004}, "isotropic_a_MHz": {"HSE06": -1.94, "DD-PBE0": -1.77, "r²SCAN": -2.17, "PBEsol": -2.81}, "axial_b_MHz": {"HSE06": 0.2, "DD-PBE0": 0.25, "r²SCAN": 0.34, "PBEsol": 0.46}, "principal_values_in_HSE06_MHz": [-2.16, -2.12, -1.53], "axis_of_b_in_HSE06": "-0.24 -0.19 0.95"}], "agreement_between_methods": {"about": "Each is against HSE06. The overlap is 1 − Σ|s − s′|/Σ(|s| + |s′|) over all atoms, and is 1 where their spins are the same. The counts and the mean are over the shells above that have a principal value of 5 MHz or more in HSE06, and the mean is of the changes' sizes, in the principal value whose axis lies nearest to that of HSE06's largest. DD-PBE0 has nearly HSE06's share of exact exchange in this host, so their agreement is little test.", "DD-PBE0": {"overlap_of_the_atoms'_spins": 0.97, "shells_with_the_same_sign_of_a": "6 of 6", "same_strongest_shell": true, "mean_change_in_the_largest_principal_value_percent": 5}, "r²SCAN": {"overlap_of_the_atoms'_spins": 0.9, "shells_with_the_same_sign_of_a": "6 of 6", "same_strongest_shell": true, "mean_change_in_the_largest_principal_value_percent": 19}, "PBEsol": {"overlap_of_the_atoms'_spins": 0.74, "shells_with_the_same_sign_of_a": "6 of 6", "same_strongest_shell": true, "mean_change_in_the_largest_principal_value_percent": 27}}, "host_crystal": {"space_group": "Pc", "primitive_cell_Å": ["0.0000 5.0511 0.0000", "-0.0077 0.0000 5.0781", "5.2654 0.0000 -0.0080"], "supercell_matrix": [[-2, 1, -1], [1, -2, -1], [-1, -2, 1]], "nearest_image_Å": 12.5}, "run_times": ["a rough start in PBEsol or PBEsol+U, an HSE06 relaxation, and the couplings in HSE06 and then in the three other methods, in VASP (144 atoms): 9,720 s on 16 vCPUs (Intel Xeon)."]}